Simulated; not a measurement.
{"molecule": "Hf(SiCl3)(NMe2)3", "what": "The cross section and rate for the ionisation of tris(dimethylamido)(trichlorosilyl)hafnium by electrons, with its polarisability, in the gas", "formula": "C6H18Cl3HfN3Si", "ligands": {"SiCl3": "trichlorosilyl", "NMe2": "dimethylamido"}, "about": "Each species is calculated as one molecule in vacuum, in its lowest form found. Molecules are chosen to fill series, and some have never been made.", "series": ["The ions of Hf(NMe2)3X, in the gas"], "method": {"structure": "The lowest form found of the neutral, a singlet, from starts that the learned potential OrbMol-v2 proposed. It was relaxed in ωB97X-D3(BJ), in PySCF.", "cross_section": "The binary-encounter-Bethe (BEB) model of Kim and Rudd (Phys. Rev. A 50, 3954), a formula with no fitted constant, on the binding and kinetic energies of Hartree–Fock orbitals from PySCF 2.15.1. Those are in def2-TZVP. The level with the largest share (53%) of the orbital that ωB97X-D3(BJ)'s ion lacks is moved to ωB97M-V's vertical ionisation energy, as is any that lies above that, and the others keep Hartree–Fock's energies, which are often too deep. The rates depend strongly on those levels, so they're rougher than the peak. It's the total over all the ions that a collision gives, but leaves out excitation followed by autoionisation. Orbitals of like energies are listed together. Atoms beyond Ne have that basis uncontracted, and SBKJC core potentials, after Huo and Kim (Chem. Phys. Lett. 319, 576). Ionisation from those cores is left out.", "on_G₀W₀'s_levels": "The same sum, on ωB97X-D3(BJ)'s orbitals in that basis, with their binding energies from PySCF's G₀W₀ (density-fitted, by analytic continuation), and with no level moved. Each estimates a band of the photoelectron spectrum, without spin–orbit coupling, though beyond about 20 eV a real band often breaks up into satellites. Levels that DFT puts deeper than 40 eV only keep DFT's energies, and are marked so. A level's make-up is Löwdin's, in the free atoms' orbitals.", "dipole_and_polarisability": "ωB97M-V without its VV10 term, in PySCF, with all electrons in x2c-TZVPPall and diffuse functions. The polarisability is the electronic part alone, from the dipole in small static fields."}, "checks_against_measurements": ["On 1 measured peak cross section of a transition metal's compound, BEB on Hartree–Fock's levels is off by 0.30 Å² (2.0%), but that is too few to judge. BEB on G₀W₀'s levels is off by 9.7%.", "The rates, and the cross sections away from the peak, aren't checked.", "On 23 measured first photoelectron bands of transition metals' compounds (mostly closed shells), G₀W₀ is off by a mean of 0.25 eV (2.6%) and at most 0.7 eV, which passes the limit of 5% that was set beforehand. Their deeper levels aren't checked.", "On 16 measured polarisabilities (of hydrides, halides, three metallocenes and OsO4), ωB97M-V is off by a mean of 0.31 Å³ (3.6%), which passes the limit of 6% that was set beforehand, as do its trends. It had no case like this one, so this counts as unchecked."], "vertical_ionisation_energy_eV": {"ωB97M-V": 8.46, "PBE0-D3(BJ)": 7.97, "r²SCAN-D4": 7.6, "B2GP-PLYP-D3(BJ)": 8.44}, "Hartree–Fock_orbitals_[binding_eV,kinetic_eV,electrons]": [[9.7, 33.3, 2], [9.8, 27.7, 2], [9.9, 38.8, 4, "moved to the ionisation energy"], [11.7, 24.8, 2], [12.1, 24.4, 4], [12.8, 34.5, 4], [12.9, 29.9, 4], [12.9, 39.8, 2], [13.8, 23.2, 2], [14.2, 29.3, 2], [14.4, 32.9, 4], [14.7, 21.8, 4], [15.1, 27.4, 6], [16.6, 33.6, 6], [17.2, 27.7, 10], [18.0, 25.5, 2], [18.3, 18.4, 2], [22.8, 39.9, 6], [26.2, 36.7, 6], [29.1, 14.8, 4], [30.2, 12.4, 2], [32.3, 47.2, 6], [44.8, 42.8, 6], [81.2, 33.1, 2], [306.5, 436.0, 12], [423.0, 601.9, 6]], "BEB_cross_section_Å²": {"10 eV": 0.616, "12 eV": 1.94, "15 eV": 5.5, "20 eV": 13.9, "30 eV": 26.3, "50 eV": 36.6, "70 eV": 38.8, "100 eV": 37.7, "200 eV": 29.8, "500 eV": 17.4, "1000 eV": 10.5}, "its_peak": {"eV": 74, "Å²": 38.8}, "BEB_rate_coefficient_for_Maxwellian_electrons_m³_per_s": {"kT = 2 eV": {"value": 1.1e-15, "with_the_methods'_highest_and_lowest_ionisation_energies": [1.1e-15, 1.6e-15]}, "kT = 3 eV": {"value": 8.3e-15, "with_the_methods'_highest_and_lowest_ionisation_energies": [8.3e-15, 1e-14]}, "kT = 5 eV": {"value": 5.2e-14, "with_the_methods'_highest_and_lowest_ionisation_energies": [5.2e-14, 5.7e-14]}, "kT = 10 eV": {"value": 2.7e-13, "with_the_methods'_highest_and_lowest_ionisation_energies": [2.7e-13, 2.8e-13]}}, "on_G₀W₀'s_levels": {"G₀W₀_levels_[binding_eV,kinetic_eV,electrons,make-up]": [[8.7, 39.1, 2, "67% N 2p"], [8.9, 23.7, 2, "40% Cl 3p"], [8.9, 39.6, 4, "61% N 2p"], [10.9, 25.1, 2, "100% Cl 3p"], [11.2, 24.7, 4, "97% Cl 3p"], [11.6, 40.6, 6, "39% N 2p"], [11.9, 25.8, 4, "82% Cl 3p"], [12.7, 24.2, 2, "47% Cl 3p"], [13.2, 28.7, 2, "37% C 2p, 25% H 1s"], [13.4, 33.3, 4, "50% C 2p, 32% H 1s"], [13.6, 21.7, 4, "76% Cl 3p"], [14.1, 28.0, 6, "58% C 2p, 37% H 1s"], [15.4, 34.0, 6, "49% C 2p, 27% N 2p"], [15.7, 26.4, 2, "52% C 2p, 25% H 1s"], [15.7, 28.9, 8, "50% C 2p, 24% H 1s"], [16.4, 26.5, 2, "40% C 2p, 20% N 2p"], [16.6, 17.3, 2, "44% Cl 3p, 26% Si 3s"], [20.1, 41.0, 6, "32% H 1s, 22% C 2s"], [23.1, 37.9, 6, "47% C 2s, 31% H 1s"], [24.3, 14.9, 4, "87% Cl 3s"], [25.3, 12.3, 2, "76% Cl 3s"], [27.4, 47.8, 6, "41% N 2s, 27% C 2s"], [40.5, 42.7, 6, "96% Hf 5p", "DFT's"], [72.6, 33.5, 2, "96% Hf 5s", "DFT's"], [280.5, 435.5, 12, "99% C 1s", "DFT's"], [391.9, 601.4, 6, "100% N 1s", "DFT's"]], "BEB_cross_section_Å²": {"10 eV": 0.778, "12 eV": 2.61, "15 eV": 7.65, "20 eV": 17.8, "30 eV": 31.8, "50 eV": 42.5, "70 eV": 44.4, "100 eV": 42.7, "200 eV": 33.3, "500 eV": 19.2, "1000 eV": 11.6}, "its_peak": {"eV": 70, "Å²": 44.4}, "BEB_rate_coefficient_for_Maxwellian_electrons_m³_per_s": {"kT = 2 eV": 1.5e-15, "kT = 3 eV": 1.1e-14, "kT = 5 eV": 6.6e-14, "kT = 10 eV": 3.2e-13}, "agreement": "Its first level, at 8.69 eV, is 3% above ωB97M-V's vertical ionisation energy. Its peak is 14% above that on Hartree–Fock's levels, and its rate at kT = 3 eV is 31% above theirs."}, "in_ωB97M-V": {"dipole_moment_D": 5.94, "mean_polarisability_Å³": 32.0}, "atoms_in_ωB97X-D3(BJ)_Å": "Hf 0.000 0.000 0.000; Cl 3.418 2.134 0.095; Si 1.883 1.448 1.314; Cl 2.842 0.404 2.831; Cl 1.138 3.153 2.235; C 1.174 -2.454 0.852; N 0.930 -1.745 -0.397; C 1.432 -2.439 -1.562; H 0.659 -3.432 0.886; H 0.812 -1.861 1.716; H 2.252 -2.619 1.027; H 2.527 -2.588 -1.505; H 0.966 -3.436 -1.673; H 1.215 -1.864 -2.475; C -2.121 -1.172 2.135; N -1.510 -0.139 1.330; C -2.097 1.179 1.531; H -2.023 -0.957 3.216; H -3.200 -1.275 1.913; H -1.646 -2.145 1.938; H -1.564 1.942 0.929; H -2.014 1.509 2.582; H -3.163 1.212 1.237; C 0.749 1.139 -2.504; N -0.413 1.119 -1.627; C -1.520 1.909 -2.117; H 0.533 0.701 -3.497; H 1.137 2.163 -2.649; H 1.583 0.557 -2.063; H -1.241 2.974 -2.228; H -1.869 1.550 -3.104; H -2.371 1.851 -1.421", "run_times": ["ωB97X-D3(BJ) relaxations of a neutral species, with its vibrations, and its single points in four functionals and with spin–orbit coupling, and its ions at that structure, its Hartree–Fock orbitals and its dipole in small fields, in PySCF (32 atoms): 2,908 s on 32 vCPUs (AMD EPYC).", "ωB97X-D3(BJ) single points of a neutral and its cation, with the neutral's Hartree–Fock orbitals and G0W0 levels, in PySCF (32 atoms): 1,213 s on 32 vCPUs (AMD EPYC)."]}